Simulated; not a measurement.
{"formula": "Cs2AuCl5", "space_group": "I4mm", "property": "orbital make-up of the electronic states", "method": {"name": "r²SCAN+rVV10, with Löwdin's projections of the states", "program": "our DFT code", "known_error": "In our tests on 61 crystals, our DFT code and VASP agreed within 0.05 eV on a centre and 1 point on a share nine times in ten, but another choice of orbitals often changes a share by 10 to 60% of itself, and typically moves a centre by 0.1 eV, or by 0.3 for an early metal's d and 0.7 for a metal's p."}, "notes": ["Our DFT code projects the states on free atoms' orbitals, made orthogonal by Löwdin's method, and our own script averages over energy, so counts and shares are approximate.", "A shell's centre is the mean energy of the middle 80% of its filled states, over all its element's atoms, and its marks are the means around their 10% and 90% points. Its count includes its share of the bonds, so a formally empty shell has one too.", "Energies are from the valence-band top, and states are counted down to −12 eV, or −17 for Cs 5p and Cl 3p. A shell may have gaps between its marks, so its centre is a mean and needn't be a level. Weight in a distant band can pull a mark far out, and the centre too.", "The shares of the highest filled and the lowest empty state are means over any states that are degenerate with them. Those within 0.3 eV can differ, since a flatter band nearby can outweigh that state.", "The rest of the states lies in shells that aren't named, such as most elements' outer s, or in no orbital, as between the atoms. Most metals' empty p shells aren't projected on, so their neighbours' counts and shares take in part of that weight.", "The empty d shell of Cs isn't projected on, so the other atoms' shares take in part of that weight.", "These states are calculated without spin–orbit coupling, which would split Au 5d and Cs 5p."], "caution": "The crystal's structure or ground state is in some doubt; see the notes after the results.", "structure": {"cell": {"a": 7.099, "c": 10.301}, "sites": [["Cs", "4b", 0, 0.5, 0], ["Au", "2a", 0, 0, 0.241], ["Cl", "2a", 0, 0, 0.9583], ["Cl", "8c", 0.2309, 0.2309, 0.2541]], "relaxed_in": "r²SCAN+rVV10", "starting_structure": "a calculated one from the Alexandria database"}, "values": {"filled_shells": {"Cs 5p": {"electrons_per_atom": 6.0, "centre_eV": -6.92, "lower_mark_eV": -7.1, "upper_mark_eV": -6.5}, "Au 5d": {"electrons_per_atom": 9.0, "centre_eV": -4.32, "lower_mark_eV": -6.1, "upper_mark_eV": -1.6}, "Cl 3p": {"electrons_per_atom": 5.5, "centre_eV": -2.22, "lower_mark_eV": -5.0, "upper_mark_eV": -0.5}}, "shares_within_0.3_eV_of_the_valence_band_top_percent": {"Cl 3p": 88, "Au 5d": 9, "the rest": 3}, "shares_within_0.3_eV_of_the_conduction_band_bottom_percent": {"Cl 3p": 66, "Au 5d": 31, "the rest": 4}, "shares_of_the_highest_filled_state_percent": {"Cl 3p": 87, "Au 5d": 9, "the rest": 4}, "shares_of_the_lowest_empty_state_percent": {"Cl 3p": 66, "Au 5d": 29, "the rest": 4}}, "ground_state": {"method": "r²SCAN+rVV10", "program": "our DFT code", "energy_above_hull_meV_per_atom": 24, "magnetic_order": "none"}, "notes_on_the_results": {"notes": ["The highest energy at which Cs 5p holds most of the states is −6.72 eV, and the next band begins 0.45 eV above that.", "The remaining notes are on the crystal's structure and ground state.", "In our tests on compounds of Rh, Ir, Pd, Pt or Au with oxygen or a halogen, so narrow a gap in r²SCAN+rVV10 was typically 45 to 65% narrower than HSE06's, which may itself be too wide."]}, "run_times": {"this_property": ["Our DFT code, r²SCAN+rVV10 single point with density of states (8 atoms, 5×5×5 k-mesh, 11×11×11 k-mesh for the density of states): 15 s on 16 vCPUs (AMD EPYC)."]}}